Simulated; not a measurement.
{"formula": "Mn2CuGa4", "space_group": "I4/mmm", "property": "magnetic moments under pressure", "method": {"name": "r²SCAN, from cells of slightly less and more volume with the shape and atoms relaxed, at 0 K", "program": "dft", "known_error": "In our tests of r²SCAN on three strongly magnetic metals, the net moment's fall with pressure was within 12% of the measured one in two of them, but three times too small in YFe₂, and in 29 crystals whose d ln m/d ln V was 1 or more, another meta-GGA found no magnetic order in half, and typically differed by a factor of two in the rest."}, "notes": ["The remaining notes are on the crystal's structure and ground state.", "r²SCAN can give a metal moments that are too large, or that the real one lacks, and can choose the wrong order."], "caution": "The crystal's structure or ground state is in some doubt; see the notes after the results.", "values": {"log_moment_slope_with_log_volume": 0.86, "hydrostatic_bulk_modulus_GPa": 91.6}, "structure": {"cell": {"a": 6.068, "c": 5.704}, "sites": [["Mn", "4c", 0, 0.5, 0], ["Cu", "2a", 0, 0, 0], ["Ga", "8f", 0.25, 0.25, 0.25]], "relaxed_in": "r²SCAN", "starting_structure": "a calculated one from the Alexandria database"}, "ground_state": {"method": "r²SCAN", "program": "dft", "energy_above_hull_meV_per_atom": 79, "magnetic_order": "ferromagnetic", "kind_of_order_is_decided_in_this_method": false}, "notes_on_the_results": {"notes": ["With 2% less and more volume (steps of 0.02 in ln V), and the shape and atoms relaxed, in the same magnetic order, the pressure changes by +1.98 and −1.68 GPa, which is a bulk modulus of 91.6 GPa. Each 1% of volume changes a by 0.36% and c by 0.29%.", "The integral of the spin density's size, which is 1.07 μB per atom, changes by −1.73% when squeezed and by +1.73% when stretched, so d ln m/d ln V is 0.86. The net moment changes by −0.086 and +0.101 μB per formula unit.", "The remaining notes are on the crystal's structure and ground state.", "The magnetic order is undecided, since the lowest states are too close to rank with confidence."]}, "run_times": {"this_property": ["r²SCAN relaxation in a fixed cell, 7 runs (7 atoms, 768 k-points, spin-polarised, 1 step): 9 to 18 s each on 16 vCPUs (Intel Xeon), summing to 95 s."]}}